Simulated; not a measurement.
{"formula": "CaTiSiO5", "space_group": "C2/c", "property": "surface energy and band edges", "of": {"face": "(1 1 -1)", "terminations": ["O, with Ti at 0.86 Å beneath it as cut", "Ca, with O at 0.71 Å beneath it as cut"]}, "method": {"name": "r²SCAN on a slab", "program": "dft"}, "notes": ["The cut isn't flat, but goes round some atoms.", "The slab's two sides differ, so its energy and stress are their means, and any pair of numbers is in the order of the terminations.", "The slab is bare and stoichiometric. A learned potential (PET-OMat) chose its cut and starting positions, from which r²SCAN relaxed it, with its middle held.", "The remaining notes are on the crystal's structure and ground state.", "A measured crystal that otherwise matches it is reported with a distortion to a lower symmetry, which the calculated one lacks.", "In a wide-gap oxide of Ti, V, Nb, Ta, Mo or W, the gap in r²SCAN is typically 0 to 15% below the measured edge of absorption, by our tests."], "caution": "Some of these results are doubtful; see the notes after them.", "structure": {"cell": {"a": 6.574, "b": 8.698, "c": 7.038, "beta": 113.81}, "sites": [["Ca", "4e", 0, 0.3296, 0.25], ["Ti", "4a", 0, 0, 0], ["Si", "4e", 0, 0.681, 0.25], ["O", "4e", 0, 0.0702, 0.25], ["O", "8f", 0.1013, 0.2125, 0.6169], ["O", "8f", 0.1853, 0.4352, 0.9102]], "relaxed_in": "r²SCAN", "starting_structure": "a measured one from the Crystallography Open Database", "slab": {"atoms": 80, "thickness_A": 23.8, "surface_cell": {"a": 5.45, "b": 7.44, "gamma": 72.4}}}, "values": {"mean_surface_energy_J_per_m2": null, "ionisation_energy_eV": null, "electron_affinity_eV": null}, "ground_state": {"method": "r²SCAN", "program": "dft", "energy_above_hull_meV_per_atom": 0, "magnetic_order": "none"}, "notes_on_the_results": {"notes": ["More than 3.5 Å below the face, neighbouring atoms move 0.5 Å against each other as the slab relaxes, so it may no longer be a piece of this crystal. So its figures are unreliable, and none is given as a value.", "The cut breaks 12.9 Ca–O (2.26 to 2.60 Å) and 7.8 Ti–O (1.86 to 2.02 Å) bonds per nm², besides 5.2 Ca–O (3.23 Å) contacts, for the two new faces together.", "The remaining notes are on the crystal's structure and ground state.", "The crystal's relaxation began in space group P2_1/c with 32 atoms in the primitive cell, and ended within 0.03 Å of the higher symmetry of space group C2/c."], "on_the_method": {"known_error": "None applies, since it gives no value."}}, "run_times": {"this_property": ["The learned potential PET-OMat, first guess at the structure, which DFT may not use (16 atoms): 14 s on 4 vCPUs (AMD EPYC).", "The learned potential PET-OMat, screening and relaxations of candidate slabs, 3 runs (at most 128 atoms): from 3.6 min (1 face) to 20 min (14 faces) on 16 vCPUs (AMD EPYC), summing to 30 min.", "r²SCAN relaxation in a fixed cell, 6 runs (cell with vacuum): from 24 s (48 atoms, 9 k-points, 8 steps) to 59 s (80 atoms, 9 k-points, 7 steps) on 16 vCPUs (AMD EPYC), summing to 3.9 min.", "r²SCAN single point, 9 runs (cell with vacuum): from 11 s (64 atoms, 4 k-points) to 40 s (80 atoms, 12 k-points) on 16 vCPUs (AMD EPYC), summing to 3.5 min.", "r²SCAN single point, 3 runs (16 atoms): from 10 s (60 k-points) to 13 s (72 k-points) on 4 vCPUs (AMD EPYC), summing to 36 s.", "r²SCAN single point with band energies, 3 runs (cell with vacuum): from 67 s (96 atoms, 9 k-points, bands at 16 k-points) to 96 s (80 atoms, 12 k-points, bands at 29 k-points) on 16 vCPUs (AMD EPYC), summing to 4.1 min.", "r²SCAN single point with band energies, 2 runs (16 atoms, bands at 1 k-point): 7 s (30 k-points) and 7 s (45 k-points) on 4 vCPUs (AMD EPYC).", "HSE06 single point with band energies (16 atoms, 30 k-points, bands at 5 k-points): 21 s on 16 vCPUs (AMD EPYC).", "HSE06 single point, 2 runs (cell with vacuum): 40 s (48 atoms, 6 k-points) and 73 s (64 atoms, 4 k-points) on 16 vCPUs (AMD EPYC).", "Together these used 12 vCPU-hours.", "These runs were for 3 cuts of its faces together."]}}